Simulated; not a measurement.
{"formula": "Fe3O2(O2)3", "space_group": "R-3m", "property": "electric field gradients and quadrupole couplings", "method": {"name": "r²SCAN+U (U = 2.5 eV on Fe)", "program": "dft", "known_error": "In our tests on 74 crystals, none a known magnet or with a U, 83 quadrupole couplings lay typically 10% from the measured ones, but small ones can be far off, and in four salts with nearly degenerate d orbitals Fe's Mössbauer splittings were mostly 1.6 to 3 times too large."}, "notes": ["The gradients are for atoms at rest. Vzz is the tensor's principal value of largest size. A coupling is the size of eQVzz/h, for the isotope's tabulated quadrupole moment Q (Stone, IAEA, INDC(NDS)-0833, 2021). A site's number counts its element's sites in the structure's order.", "The remaining notes are on the crystal's structure and ground state.", "A non-collinear magnetic order, of which none was calculated, may be lower.", "The crystal's O₂ or O₃ groups have unpaired electrons, which r²SCAN+U spreads into a band. The superoxides of K, Rb and Cs are really insulators (Kováčik et al., 2012, arXiv:1206.1423), and this crystal may well be one too.", "r²SCAN+U can choose the wrong magnetic order, or give one to a crystal that really has none."], "caution": "Some of these results are doubtful; see the notes after them.", "values": {"sites": {"Fe": {"Vzz_1e21_V_per_m2": -9.57, "asymmetry": 0.57}, "O1": {"Vzz_1e21_V_per_m2": -5.81, "asymmetry": 0.07, "Vzz_axis": "along c", "isotope": "17O", "quadrupole_coupling_size_MHz": 3.6, "highest_NQR_line_MHz": 1.08}, "O2": {"Vzz_1e21_V_per_m2": 26.7, "asymmetry": 0.23, "Vzz_axis": "at right angles to c (towards a neighbouring O)", "isotope": "17O", "quadrupole_coupling_size_MHz": 16.5, "highest_NQR_line_MHz": 4.9}}}, "structure": {"cell": {"a": 6.617, "c": 9.422}, "sites": [["Fe", "9d", 0.5, 0, 0.5], ["O", "6c", 0, 0, 0.1368], ["O", "18f", 0.3956, 0, 0]], "relaxed_in": "r²SCAN+U (U = 2.5 eV on Fe)", "starting_structure": "a calculated one, made by putting other elements into a structure from the Materials Project or the Crystallography Open Database and relaxing it with the learned potential PET-OMat"}, "ground_state": {"method": "r²SCAN+U", "program": "dft", "energy_above_hull_meV_per_atom": 257, "magnetic_order": "antiferromagnetic"}, "notes_on_the_results": {"notes": ["By Löwdin's projections, O1's p orbital along the axis of Vzz holds 1.79 electrons, and the two across it 1.70 each on average; O2's p orbital along the axis of Vzz holds 1.09 electrons, and the two across it 1.79 each on average. These counts move charge from anions to cations, so they compare only between sites with like neighbours, and to about 0.03 electron. In our tests such counts followed large changes of a gradient, but not always those of about 10%.", "At Fe, a coarser mesh of k-points may change the gradient by up to a quarter, or by 0.04 × 10²¹ V/m² where it is small.", "The gradients are those of the magnetic state, whose order, uneven filling of the orbitals or slight distortion can give a site a gradient or an asymmetry that the structure's symmetry forbids. Where it makes a site's atoms differ, the largest is given. Vzz runs from +25.6 to +26.7 at O2 and from −9.57 to −8.01 at Fe. An NQR line leaves out the hyperfine field of that order, which would split it.", "The remaining notes are on the crystal's structure and ground state.", "In its magnetic order, a distortion strains the crystal by up to 0.7% and shifts atoms by up to 0.02 Å, which is averaged out in the structure that is given.", "The electrons with a U may settle in several states, and this is the lowest that a search found in this cell."]}, "run_times": {"this_property": ["r²SCAN+U single point with electric field gradients, 2 runs (22 atoms, spin-polarised): 94 s (400 k-points) and 4.0 min (845 k-points) on 16 vCPUs (AMD EPYC).", "r²SCAN+U single point (22 atoms, 432 k-points, spin-polarised): 2.7 min on 16 vCPUs (AMD EPYC).", "Together these used 2.2 vCPU-hours."]}}